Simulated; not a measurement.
{"property": "core-level binding energies and their shifts (XPS)", "surface": "amorphous HfO₂ with 6.7 OH per nm²", "species": "MeSH (methanethiol), adsorbed whole. Its S is bonded to 1 Hf of the surface.", "structure_from": "r²SCAN+rVV10 in our DFT code relaxed it, after a search with a learned potential. It's the lowest structure found in which the adsorbate stays whole, and its reactions, which may lead lower, weren't searched for. In that functional it lies at -0.86 eV from the clean slab and the free adsorbate.", "series": ["Core levels after adsorption of H2S and the thiols, RSH, on amorphous HfO₂ with 6.7 OH per nm², changing the group R", "Core levels after adsorption of MeSH on hydroxylated amorphous oxides, changing the oxide"], "slab": "The slab was cut from a glass that the learned potential PET-MAD-S 1.6 quenched from the melt, and that r²SCAN+rVV10 relaxed to zero stress. Its lower part is held, and carries three split water molecules. That potential placed the water, and annealed the slab, and r²SCAN+rVV10 then chose among several forms. Here its cell has 63 O, 28 Hf, 18 H, C and S in all, on 1.19 nm², which makes 0.84 of the added species per nm². This is one patch of 1.2 nm² of one glass, whose sites differ from each other and from other patches'.", "definition": "A binding energy is the energy that takes one electron out of that atom's core shell, with the other electrons relaxed and the nuclei held, as in the main line of an X-ray photoelectron spectrum (XPS). It counts from the clean face's vacuum level, with the substrate's own lines held where they are on the clean face, as spectra are aligned in practice. A measured spectrum counts from the sample's Fermi level, and so lies several eV lower, so it's the distances between the lines here, the substrate's included, that compare with one. A shift is this line less the other, so that a positive one is a higher binding energy. Its initial-state part is the change in the depth of the shell's Kohn–Sham level without a hole, and its final-state part is the rest, which is negative where the hole is better screened. Satellites, multiplets and vibrations are left out.", "method": "Plane-wave PAW DFT in VASP 6.6.1, in r²SCAN, HSE06 and PBEsol, all on that one structure, with a cutoff of 450 eV, real-space projectors, Gaussian smearing of 0.05 eV, the Γ point, and the Coulomb kernel cut off across the vacuum. The PAW files are O, Hf_sv_GW, H, C and S_GW. Each energy is the difference of two self-consistent total energies, with and without the hole (ΔSCF). The hole is spherical and has no spin, and the rest of the core is frozen. The runs have no spin. The electron leaves the slab. Our own classical correction turns the thin slab, with a hole in every cell, into a thick solid with one hole. It treats the hole as a charge in a layered dielectric (after Komsa and Pasquarello, Phys. Rev. Lett. 110, 095505, 2013), whose permittivity is the slab's own answer to a field in r²SCAN. With a hole the bands' fillings are held, with few or no empty bands, so VASP's warnings of too few bands and of their order are expected. The energy is minimised until a step gains under 3 meV, or for at most 16 steps (twice, if those still gain over 30), in PBEsol from the ground state's orbitals, and then in each other functional from the last one's. That aims at the state which grows out of the ground state, though where the hole pulls an empty level down, electrons can drift into it. Charges are Bader's, from critic2, and count the hole's own. They're only a rough guide to a shift, since a hole makes its atom's basin swell, and the border between two atoms of one element moves easily. So a species' gain of Bader electrons overstates what the hole draws from the slab, most of all where its atom is bonded to the surface. A bond here is a distance within about 0.4 Å of the sum of two covalent radii.", "scale": "The calculation gives only differences, so each functional is made to match one measured line of each element, which no shift depends on: S 2p3/2 at 170.2 eV in H2S gas (as given by Jolly, 1980); C 1s at 290.84 eV in CH4 gas (as given by Wang and Chong, 2025); Hf 4f7/2 at 14.2 eV from the Fermi level in hafnium (as given by the X-Ray Data Booklet), with HSE06 made to match r²SCAN on HfCl4 gas instead; O 1s at 539.9 eV in H2O gas (as given by Ozaki et al., 2016). ", "known_errors": "Our lab check was on OH, water and small molecules on oxides, half of them on TiO₂. r²SCAN missed 14 measured shifts between two lines of one element in one sample by 0.30 eV on average, or 11% of their mean size (HSE06 by 0.31 eV and PBEsol by 0.29 eV), and by 1.1 at most, and had the right sign in 14 of the 14 of 0.2 eV or more. It missed 4 distances between lines of unlike elements by 0.34 eV on average, or 0.16% (HSE06 by 0.26 eV and PBEsol by 0.53 eV), and by 0.5 at most. That met our own marks. It had no case like this one, with such a species on this sort of substrate, so these values' errors may be larger. A transition metal's own line in a compound is less sure: r²SCAN missed 6 measured shifts of Ti, Cr, Fe and Co between gases by 0.45 eV on average, or 18% (HSE06 by 0.30 eV). The scale of Hf is set in a metallic crystal, and carries over to other materials less well. On such scales r²SCAN's binding energies of gases were off from measurements by -0.1 to +0.1 eV for Sn, -1.2 to -0.3 eV for Ti, -1.1 to -0.3 eV for Cr, +0.3 to +0.4 eV for Fe and +0.2 to +0.9 eV for Co (at most 0.3%), and no other element was tested. A distance between such a line and another element's has that error too, and shifts between like compounds should be surer. On the molecules by which we chose the PAW files, r²SCAN's shifts differed on average from those of all-electron PySCF, whose whole core relaxes, by 0.29 eV for S (6%; 6 molecules; 0.05 eV in the final-state part alone), 0.05 eV for C (1%; 10 molecules; 0.03 eV in the final-state part alone), 0.04 eV for Hf (2%; 3 molecules; 0.25 eV in the final-state part alone) and 0.03 eV for O (2%; 8 molecules; 0.05 eV in the final-state part alone). In tests on a few insulators and semiconductors, a line moved by 0.03 eV on average and 0.16 at most with the holes twice as far apart, at the same coverage (21 holes, in PBEsol); by 0.03 eV on average and 0.10 at most with a thicker slab (9 holes, in PBEsol); by 0.01 eV on average and 0.08 at most with a finer k-mesh (15 holes, in PBEsol); by 0.03 eV on average and 0.13 at most with a cutoff of 600 eV and exact projectors (9 holes, in r²SCAN). Between our thin slabs of one compound, the distance of the substrate's own lines from each other varies by up to about 0.4 eV (0.7 in SrTiO₃). No shift of a surface species from a free molecule was checked against measurements, and such a one also has the error of the face's vacuum level. The lines are for this coverage, and include the field of the species in the other cells. In three PBEsol tests outside metals, a quarter of the coverage moved a line by 0.14 to 0.37 eV, or 14 to 27% of the species' change to the vacuum level. A line also depends on its structure: bonds 0.02 Å shorter moved one molecule's Hf 4f by 0.22 eV.", "substrate": {"about": "Its own lines are of a hole on one atom near the clean slab's middle, which is only 6 Å under its outermost atoms, moved by their initial-state shifts to the mean of that element's atoms there.", "binding_energy_eV": {"Hf 4f7/2": {"r²SCAN": 20.53, "HSE06": 20.5, "PBEsol": 20.19}, "O 1s": {"r²SCAN": 534.35, "HSE06": 534.35, "PBEsol": 534.51}}, "standard_deviation_of_those_atoms'_levels_in_r²SCAN_eV": {"Hf": 0.2, "O": 0.3}, "electronic_permittivity_in_the_slab's_middle_in_r²SCAN": 4.4, "change_of_the_vacuum_level_from_the_clean_face's_in_r²SCAN_eV": -0.11}, "lines": [{"line": "S 2p3/2", "atom": "S1", "which_is": "S in MeSH, bonded to H and C, and to Hf of the surface", "atoms_like_it_with_itself": 1, "bond_lengths_ang": {"H": [1.35], "C": [1.81], "surface Hf": [2.96]}, "height_over_the_clean_face's_outermost_heavy_atom_ang": -1.1, "binding_energy_eV": {"r²SCAN": 168.47, "HSE06": 168.53, "PBEsol": 168.4}, "shifts": [{"from": "free MeSH's S bonded to H and C", "eV": {"r²SCAN": -0.99, "HSE06": -0.94, "PBEsol": -1.11}, "initial-state_part_in_r²SCAN_eV": 0.69, "final-state_part_in_r²SCAN_eV": -1.68}], "in_r²SCAN": {"bader_charge_without_and_with_the_hole_e": [-0.08, -0.08], "species'_gain_of_bader_electrons_with_the_hole": 0.19, "correction_for_the_hole's_images_already_included_eV": 2.64}}, {"line": "C 1s", "atom": "C2", "which_is": "C in MeSH, bonded to 3 H and S", "atoms_like_it_with_itself": 1, "bond_lengths_ang": {"H": [1.09, 1.09, 1.09], "S": [1.81]}, "height_over_the_clean_face's_outermost_heavy_atom_ang": -0.6, "binding_energy_eV": {"r²SCAN": 290.39, "HSE06": 290.44, "PBEsol": 290.28}, "shifts": [{"from": "free MeSH's C bonded to 3 H and S", "eV": {"r²SCAN": -1.21, "HSE06": -1.15, "PBEsol": -1.33}, "initial-state_part_in_r²SCAN_eV": 0.25, "final-state_part_in_r²SCAN_eV": -1.46}], "in_r²SCAN": {"bader_charge_without_and_with_the_hole_e": [-0.15, -1.11], "species'_gain_of_bader_electrons_with_the_hole": 0.15, "correction_for_the_hole's_images_already_included_eV": 2.7}}, {"line": "Hf 4f7/2", "atom": "Hf3", "which_is": "surface Hf bonded to 6 O, and to S of the species", "atoms_like_it_with_itself": 1, "bond_lengths_ang": {"O": [1.99, 2.07, 2.07, 2.11, 2.21, 2.26], "species S": [2.96]}, "height_over_the_clean_face's_outermost_heavy_atom_ang": -3.3, "binding_energy_eV": {"r²SCAN": 20.73, "HSE06": 20.72, "PBEsol": 20.37}, "shifts": [{"from": "the substrate's own line", "eV": {"r²SCAN": 0.21, "HSE06": 0.22, "PBEsol": 0.19}, "initial-state_part_in_r²SCAN_eV": 0.16, "final-state_part_in_r²SCAN_eV": 0.05}], "in_r²SCAN": {"bader_charge_without_and_with_the_hole_e": [2.6, 2.72], "correction_for_the_hole's_images_already_included_eV": 2.38}}], "agreement_of_the_functionals": {"shifts_whose_sign_they_agree_on": 3, "shifts_whose_sign_they_disagree_on": 0, "their_mean_span": "0.12 eV, or 16% of the shifts' mean size"}, "clean_face's_top_atoms'_binding_energies_in_r²SCAN_eV": ["Hf bonded to 6 O, 3.3 Å deep: 20.79", "Hf bonded to 7 O, 3.3 Å deep: 20.74"], "structure": {"about": "In Å, with z along the outward normal. The atoms with lines are numbered, and the rest of the species and the slab's nearest atoms follow.", "cell_ang": [[11.045, 0.0, 0.0], [-0.301, 10.819, 0.0], [0.0, 0.0, 24.0]], "atoms": ["S1 0.00 0.00 0.00", "C2 1.75 -0.10 0.47", "Hf3 -0.63 -1.85 -2.22", "H 2.09 0.85 0.86", "H 1.81 -0.86 1.25", "H 2.36 -0.43 -0.37", "H 0.07 1.05 -0.85", "O -1.58 -2.36 -3.89", "O 0.28 -0.30 -3.23", "O 1.38 -2.30 -2.04", "O -2.13 -2.22 -0.79", "O -2.01 -0.13 -2.32", "O -0.32 -4.06 -2.57", "O -0.27 2.65 -2.58", "H 4.18 2.19 0.20", "O 4.03 -0.78 -2.34", "H -2.24 -3.16 -0.55", "O 4.83 1.58 -0.17", "H -2.84 0.83 0.89", "Hf 2.22 -0.95 -3.45", "Hf -1.09 1.11 -3.82", "O 2.40 1.15 -3.18", "Hf 4.34 1.32 -2.26", "Hf 1.66 3.15 -2.84", "Hf -0.89 -4.11 -4.66", "Hf -3.64 -0.70 -1.34", "H -5.75 -2.15 0.03", "O 3.22 3.04 -1.60", "Hf 1.89 -4.23 -2.67", "O -3.49 0.80 0.18"]}, "run_times": ["the ground state of a slab in VASP, in PBEsol and then r²SCAN and then HSE06, with its answer to a field (111 atoms): 1,748 s on 16 vCPUs (AMD EPYC).", "a core hole of a slab in VASP, in PBEsol and then r²SCAN and then HSE06, 3 runs (111 atoms): 1,559 to 1,814 s each on 16 vCPUs (AMD EPYC)."]}